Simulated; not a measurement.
{"formula": "CoNi3Si8", "space_group": "Pm-3m", "property": "phonon spectrum", "method": {"name": "harmonic phonons by finite displacements in r²SCAN", "program": "The DFT code for the forces and phonopy 4.13 for the interpolation, with our own scripts for the force constants and sums", "known_error": "In our tests on crystals that r²SCAN makes metals without moments, the entropy at 298 K was typically 2% from the measured one and at worst 13% too low (13 crystals), the highest optical frequency at Γ, without any longitudinal shift, typically 4% and at worst 14% (14), and the zone's boundary wasn't tested."}, "notes": ["The force constants are from frozen waves at 4 distinct wavevectors, on a superlattice that is at least 10 Å across.", "The electrons are smeared by 0.15 eV, which weakens any anomaly that comes from the Fermi surface.", "The sums over the modes are given whether or not the crystal survives to each temperature, and leave out anharmonicity, thermal expansion and the electrons' part.", "The k-points can move a metal's low modes far: in our tests a denser mesh raised one by half in one metal, and made a large imaginary one real in another.", "An instability that the Fermi surface causes between the calculated wavevectors could be missed, as could a weak one to a uniform strain.", "The Debye temperature is that of a Debye spectrum with the same mean frequency, and can lie far from the usual one, which rests on the sound waves.", "The dispersion's lines are in the reciprocal axes of the conventional cell, and run from Γ up to the wave that doubles the primitive cell. A point with * is interpolated, which is least sure for the lowest branches, and can make a real mode imaginary."], "values": {"has_imaginary_modes": false, "highest_frequency_cm-1": 446, "optical_frequencies_at_gamma_cm-1": [175, 175, 175, 179, 179, 179, 270, 270, 270, 278, 278, 278, 279, 279, 290, 291, 291, 291, 338, 338, 338, 349, 349, 349, 398, 398, 398, 406, 406, 406, 443, 443, 446], "frequencies_at_zone_boundary_cm-1": {"R": [94, 94, 110, 110, 110, 132, 132, 132, 289, 309, 309, 309, 310, 310, 310, 323, 323, 328, 328, 328, 361, 361, 368, 369, 369, 369, 371, 371, 371, 380, 380, 380, 407, 407, 407, 422], "X": [121, 121, 129, 129, 198, 202, 224, 234, 240, 240, 261, 261, 272, 277, 279, 289, 299, 299, 303, 303, 326, 339, 353, 353, 358, 358, 377, 377, 385, 385, 394, 395, 413, 414, 417, 425], "M": [124, 138, 138, 145, 197, 203, 203, 215, 234, 240, 256, 256, 297, 297, 297, 307, 313, 321, 327, 327, 362, 363, 364, 364, 370, 373, 373, 376, 376, 376, 376, 379, 396, 412, 414, 414]}, "dispersion_cm-1": {"(ζ, 0, 0)": {"ζ = 0": [0, 0, 0, 175, 175, 175, 179, 179, 179, 270, 270, 270, 278, 278, 278, 279, 279, 290, 291, 291, 291, 338, 338, 338, 349, 349, 349, 398, 398, 398, 406, 406, 406, 443, 443, 446], "ζ = 1/4*": [69, 69, 111, 162, 162, 201, 202, 205, 205, 266, 271, 275, 275, 277, 279, 282, 282, 286, 302, 310, 310, 322, 322, 347, 363, 363, 365, 388, 388, 396, 398, 398, 403, 430, 431, 442], "ζ = 1/2": [121, 121, 129, 129, 198, 202, 224, 234, 240, 240, 261, 261, 272, 277, 279, 289, 299, 299, 303, 303, 326, 339, 353, 353, 358, 358, 377, 377, 385, 385, 394, 395, 413, 414, 417, 425]}, "(ζ, ζ, 0)": {"ζ = 0": [0, 0, 0, 175, 175, 175, 179, 179, 179, 270, 270, 270, 278, 278, 278, 279, 279, 290, 291, 291, 291, 338, 338, 338, 349, 349, 349, 398, 398, 398, 406, 406, 406, 443, 443, 446], "ζ = 1/4*": [79, 105, 155, 171, 178, 180, 191, 191, 247, 259, 266, 266, 281, 283, 288, 292, 297, 304, 307, 316, 319, 322, 341, 341, 349, 370, 382, 385, 388, 390, 391, 399, 401, 420, 428, 431], "ζ = 1/2": [124, 138, 138, 145, 197, 203, 203, 215, 234, 240, 256, 256, 297, 297, 297, 307, 313, 321, 327, 327, 362, 363, 364, 364, 370, 373, 373, 376, 376, 376, 376, 379, 396, 412, 414, 414]}, "(ζ, ζ, ζ)": {"ζ = 0": [0, 0, 0, 175, 175, 175, 179, 179, 179, 270, 270, 270, 278, 278, 278, 279, 279, 290, 291, 291, 291, 338, 338, 338, 349, 349, 349, 398, 398, 398, 406, 406, 406, 443, 443, 446], "ζ = 1/4*": [92, 92, 153, 153, 165, 200, 203, 203, 215, 264, 276, 276, 290, 297, 297, 302, 302, 305, 322, 322, 329, 329, 330, 347, 361, 361, 383, 386, 386, 392, 394, 394, 400, 418, 418, 423], "ζ = 1/2": [94, 94, 110, 110, 110, 132, 132, 132, 289, 309, 309, 309, 310, 310, 310, 323, 323, 328, 328, 328, 361, 361, 368, 369, 369, 369, 371, 371, 371, 380, 380, 380, 407, 407, 407, 422]}}, "density_of_states": {"bin_width_cm-1": 25, "percent_of_modes": [0, 0, 0, 1, 3, 4, 5, 5, 3, 3, 5, 12, 12, 8, 11, 14, 9, 2]}, "mean_frequency_cm-1": 299, "mean_frequency_by_element_cm-1": {"Co": 266, "Ni": 240, "Si": 326}, "debye_temperature_of_the_mean_frequency_K": 574, "widest_gap_cm-1": 0, "zero_point_energy_meV_per_atom": 55.7, "vibrational_free_energy_meV_per_atom": {"50 K": 56, "100 K": 55, "200 K": 47, "298 K": 31, "600 K": -58, "1000 K": -232}, "vibrational_entropy_J_per_K_mol_atoms": {"50 K": 0.6, "100 K": 3.4, "200 K": 12.0, "298 K": 19.6, "600 K": 35.4, "1000 K": 47.7}, "isochoric_heat_capacity_J_per_K_mol_atoms": {"50 K": 1.7, "100 K": 7.5, "200 K": 17.0, "298 K": 20.8, "600 K": 23.8, "1000 K": 24.5}, "isochoric_specific_heat_at_298_K_J_per_g_K": 0.543, "mean_on_site_force_constant_N_per_m": {"Co": 280, "Ni": 227, "Si": 186}, "rms_displacement_along_one_axis_at_298_K_Å": {"Co": 0.059, "Ni": 0.063, "Si": 0.065}, "rms_displacement_along_one_axis_at_0_K_Å": {"Co": 0.036, "Ni": 0.038, "Si": 0.045}}, "structure": {"cell": {"a": 5.351}, "sites": [["Co", "1a", 0, 0, 0], ["Ni", "3c", 0, 0.5, 0.5], ["Si", "8g", 0.2481, 0.2481, 0.2481]], "relaxed_in": "r²SCAN", "starting_structure": "an ordered model of a disordered alloy, made by putting other elements into a structure from the Materials Project or the Crystallography Open Database and relaxing it with the learned potential PET-OMat"}, "ground_state": {"method": "r²SCAN", "program": "dft", "energy_above_hull_meV_per_atom": 0, "magnetic_order": "none"}, "notes_on_the_results": {"notes": ["The zone's boundary is listed only where a wave doubles the cell. The softest mode there has 66% of its kinetic energy on Ni and 34% on Si. Ni moves furthest.", "The spectrum has no gap wider than 6 cm⁻¹."]}, "run_times": {"this_property": ["r²SCAN single point (12 atoms, 864 k-points): 15 s on 4 vCPUs (AMD EPYC).", "r²SCAN single point, 13 runs: from 35 s (12 atoms, 864 k-points) to 95 s (24 atoms, 432 k-points) on 16 vCPUs (AMD EPYC), summing to 13 min.", "phonopy, phonon spectrum and thermal properties from given force constants (12 atoms): 2 s on 4 vCPUs (AMD EPYC).", "phonopy, phonon density of states from given force constants (12 atoms): 1 s on 4 vCPUs (AMD EPYC).", "phonopy, phonon dispersion from given force constants (12 atoms): 2 s on 4 vCPUs (AMD EPYC).", "Together these used 3.5 vCPU-hours."]}}